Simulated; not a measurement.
{"formula": "Ba2MgCu3Sn4", "space_group": "P-4m2", "property": "Bader charges", "method": {"name": "r²SCAN, with Bader's analysis of the density", "program": "our DFT code", "known_error": "In our tests on over 100 crystals, our DFT code's and VASP's mean charges of an element differed by 0.01 e in the median, and by about 0.3 e at most, in perchlorates, where our DFT code's match a calculation with all the electrons."}, "notes": ["Sites are numbered by element in the order of the structure's list, and are given only where an element's atoms differ by 0.05 e or more.", "A Bader charge is not an oxidation state: in a salt it's usually smaller, and in an alloy it also counts how the atoms share the space.", "Our own script averages the atoms' charges, and gives any maximum of the density on a bond between two like atoms of a non-metal or metalloid to those atoms.", "Electrons between the atoms, as in an electride, count as an atom's unless the density has a maximum there.", "The values leave out spin–orbit coupling."], "values": {"mean_charges_e": {"Ba": 1.23, "Mg": 1.47, "Cu": -0.39, "Sn": -0.69}, "charges_of_unlike_sites_e": {"Sn1": -0.18, "Sn2": -0.18, "Sn3": -1.2}, "mean_basin_volumes_Å3": {"Ba": 26.9, "Mg": 7.6, "Cu": 19.5, "Sn": 31.8}}, "structure": {"cell": {"a": 4.662, "c": 11.375}, "sites": [["Ba", "2g", 0, 0.5, 0.253], ["Mg", "1a", 0, 0, 0], ["Cu", "1b", 0.5, 0.5, 0], ["Cu", "2g", 0, 0.5, 0.6247], ["Sn", "1c", 0.5, 0.5, 0.5], ["Sn", "1d", 0, 0, 0.5], ["Sn", "2g", 0, 0.5, 0.8608]], "relaxed_in": "r²SCAN", "starting_structure": "a calculated one from the Alexandria database"}, "ground_state": {"method": "r²SCAN", "program": "our DFT code", "energy_above_hull_meV_per_atom": 69, "magnetic_order": "none"}, "run_times": {"this_property": ["Our DFT code, r²SCAN single point with Bader charges (10 atoms, 384 k-points): 67 s on 4 vCPUs (AMD EPYC)."]}}